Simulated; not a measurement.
{"formula": "Ba3In2Ge2", "space_group": "Immm", "property": "relaxed structure and formation energy", "method": {"name": "r²SCAN", "program": "dft", "known_error": "On alloys and other crystals with few anions or none in our tests, it missed measured formation enthalpies by 0.05 eV per atom and volumes by 1.5% on average. Its competing phases and elements may have used any of our builds. Put on one zero, their energies agreed within 0.13 meV per atom in nine of ten, but about one magnetic run in fifty ended in another state."}, "notes": ["A learned potential took the relaxation's first steps, and DFT finished it. No distortion of lower symmetry was looked for, except any that an order of spins or orbitals brings, so the crystal may be unstable against one.", "The hull is built from a list of measured and predicted phases of these elements, in the same method. Most of those were relaxed by a learned potential and then loosely by DFT, which in a few left the potential's cell as it was.", "The states at the Fermi level are averaged over about 0.1 eV.", "A label such as Ba1 counts that element's sites, in the structure's order.", "The formation energy is relative to bcc Ba, tetragonal In and diamond Ge.", "Our list of phases has no other structure of this formula, so none was compared."], "structure": {"cell": {"a": 4.515, "b": 5.177, "c": 20.756}, "sites": [["Ba", "2a", 0, 0, 0], ["Ba", "4j", 0.5, 0, 0.1854], ["In", "4i", 0, 0, 0.4324], ["Ge", "4j", 0.5, 0, 0.3574]], "relaxed_in": "r²SCAN", "before_relaxation": {"source": "a calculated one from the Alexandria database", "space_group": "Immm", "cell": {"a": 4.553, "b": 5.157, "c": 21.033}, "sites": [["Ba", "2a", 0, 0, 0], ["Ba", "4j", 0.5, 0, 0.1859], ["In", "4i", 0, 0, 0.4319], ["Ge", "4j", 0.5, 0, 0.3567]]}}, "values": {"formation_energy_eV_per_atom": -0.66, "energy_above_hull_meV_per_atom": 32, "cohesive_energy_eV_per_atom": 3.33, "band_gap_eV": 0.0, "states_at_fermi_level_per_eV_per_atom": 0.36, "unenhanced_sommerfeld_coefficient_mJ_per_K2_per_mol_of_atoms": 0.86, "density_g_per_cm3": 5.39, "volume_Å3_per_atom": 34.66, "magnetic_order": "none", "dimensions_of_bonding": 3, "is_polar": false, "nearest_neighbours_Å": {"In–Ge": 2.74, "Ba–Ge": 3.55, "Ba–In": 3.56}, "neighbours": {"Ba1": "8 In at 3.71 Å, 4 Ge at 3.93 Å and 6 Ba (4 at 4.46 and 2 at 4.52 Å)", "Ba2": "5 Ge (4 at 3.55 and 1 at 3.57 Å), 2 In at 3.56 Å and 8 Ba (4 at 4.36, 2 at 4.46 and 2 at 4.52 Å)", "In": "2 Ge at 2.74 Å, 1 In at 2.81 Å and 6 Ba (2 at 3.56 and 4 at 3.71 Å)", "Ge": "2 In at 2.74 Å (111° apart) and 7 Ba (4 at 3.55, 1 at 3.57 and 2 at 3.93 Å)"}, "lowest_mixture_of_other_formulas": [{"formula": "BaGe", "space_group": "Cmcm", "share_of_atoms": 0.571, "formation_energy_eV_per_atom": -0.719, "structure_is_from": "the Materials Project"}, {"formula": "BaIn2", "space_group": "Imma", "share_of_atoms": 0.429, "formation_energy_eV_per_atom": -0.655, "structure_is_from": "the Materials Project"}], "energy_above_that_mixture_meV_per_atom": 32}, "notes_on_the_results": {"notes": ["The relaxed crystal is itself among the listed phases, one built by analogy with a form of Ba₃Al₂Ge₂.", "No lower state came from starting with parallel or opposed spins."]}, "run_times": {"relaxation_and_ground_state": ["The learned potential PET-MAD, first guess at the structure, which DFT may not use (7 atoms): 10 s on 4 vCPUs (AMD EPYC).", "r²SCAN single point, 9 runs: from 9 s (7 atoms, 48 k-points, spin-polarised) to 29 s (14 atoms, 64 k-points, spin-polarised, light settings) on 4 vCPUs (AMD EPYC), summing to 2.6 min.", "r²SCAN single point (14 atoms, 64 k-points, spin-polarised, light settings): 14 s on 16 vCPUs (AMD EPYC).", "r²SCAN relaxation (7 atoms, 160 k-points, 5 steps): 10 s on 16 vCPUs (AMD EPYC).", "r²SCAN single point with band energies (7 atoms, 240 k-points, bands at 220 k-points): 11 s on 16 vCPUs (AMD EPYC).", "Together these used 21 vCPU-minutes."]}}